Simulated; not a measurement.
{"formula": "NdMoO4Br", "space_group": "P-1", "property": "point defect", "of": {"defect": "interstitial H"}, "method": {"name": "r²SCAN supercell at one k-point, searched from several starting structures in PBEsol, corrected for its size, and set against HSE06's band edges", "program": "VASP 6.6.1, with our DFT code for the band edges and the permittivity, and pydefect 0.10.1 for the correction"}, "notes": ["Charges from +1 to −1 were calculated, in a supercell of 56 atoms whose images lie 10.0 Å apart. There, at one mean-value k-point, away from Γ, VASP relaxed twelve defect structures with PBEsol, and then, with r²SCAN, the best at each charge that the defect held. A relaxation stops, often at its first step in the second functional, once it is predicted to gain under 4 meV more in the first or 8 meV in the second, and that gain is counted. One that runs out of steps may have up to 50 meV left. The size correction (after Kumagai and Oba) uses a static permittivity of 8.5 to 10.4 by axis.", "Aligned by the mean electrostatic potential, HSE06's valence-band top lies 0.41 eV below r²SCAN's, and its conduction-band bottom 0.33 eV above r²SCAN's, whose gap is 2.32 eV with the supercell's settings. The 4f electrons of Nd are held in the core, so any band edge, level or trapping that they would bring is left out. Unless it is said below, a deep level stays put while those edges move, so its depth changes by that edge's shift.", "The competing phases have Nd only as trivalent, so a real phase with another valence could raise the defect's least cost.", "The remaining notes are on the crystal's structure and ground state.", "Nd is calculated as trivalent, with its 4f electrons held in the core, so their moment and levels are left out. Its PAW file is pslibrary's, regenerated with an added f projector that was set by agreement with VASP.", "The gap in r²SCAN is usually too narrow, but the 4f levels that are left out, above all Pr's and Tb's, can really lie inside a wide gap, and make the real one narrower still."], "caution": "Some of these results are doubtful; see the notes after them.", "structure": {"cell": {"a": 6.975, "b": 7.435, "c": 11.295, "alpha": 106.49, "beta": 106.85, "gamma": 92.25}, "sites": [["Nd", "2i", 0.1032, 0.3577, 0.2319], ["Nd", "2i", 0.1428, 0.1256, 0.731], ["Mo", "2i", 0.2343, 0.8191, 0.1341], ["Mo", "2i", 0.2745, 0.5895, 0.6314], ["O", "2i", 0.109, 0.021, 0.1794], ["O", "2i", 0.1246, 0.6628, 0.1994], ["O", "2i", 0.1635, 0.7932, 0.6972], ["O", "2i", 0.1761, 0.7326, 0.9652], ["O", "2i", 0.1815, 0.509, 0.4612], ["O", "2i", 0.19, 0.4295, 0.7025], ["O", "2i", 0.4629, 0.3683, 0.3218], ["O", "2i", 0.4957, 0.8685, 0.2066], ["Br", "2i", 0.2449, 0.0338, 0.4827], ["Br", "2i", 0.3056, 0.288, 0.0196]], "relaxed_in": "r²SCAN", "starting_structure": "a calculated one from the Materials Project"}, "values": {"host_band_gap_eV": 3.06, "stable_charges": [1, 0, -1], "transition_levels": [{"charges": "+1/0", "above_valence_band_eV": 2.02, "below_conduction_band_eV": 1.04}, {"charges": "0/-1", "above_valence_band_eV": 2.84, "below_conduction_band_eV": 0.23}], "formation_energy_with_fermi_level_at_valence_band_top_eV": {"+1": -0.64, "0": 1.38, "-1": 4.22}, "formation_energy_with_fermi_level_in_mid_gap_eV": 0.89, "growth_for_these_energies": {"favours_the_defect": "most", "chemical_potentials_from_elements_at_0_K_eV": {"H": -0.71}, "in_equilibrium_with": ["H₂ gas at 1000 K and 1 bar"]}, "unpaired_electrons": {"+1": 0, "0": 1, "-1": 0}, "capture_of_a_carrier": {"charge_before": 0, "captures": "hole", "zero_phonon_line_eV": 2.02, "relaxation_energy_eV": 1.19, "mean_phonon_energy_meV": 77, "huang_rhys_factor": null, "classical_barrier_to_nonradiative_capture_eV": 0.15, "emission_peak_if_radiative_eV": 0.83, "emission_width_at_300_K_eV": 0.75}}, "ground_state": {"method": "r²SCAN", "program": "our DFT code", "energy_above_hull_meV_per_atom": 0, "magnetic_order_without_4f_moments": "none"}, "notes_on_the_results": {"notes": ["At a charge of +1, it has 1 O at 0.99 Å, and one Br atom has moved 1.0 Å towards it. At a charge of 0, with one unpaired electron and 83% of the atoms' spin on one Mo, it has 1 O at 0.98 Å, and one Br atom has moved 0.9 Å towards it. At a charge of −1, it has 1 Mo at 1.75 Å.", "At a charge of 0 the defect can capture a hole from the valence-band top, which frees 2.02 eV. The atoms then move, by 4.2 amu^½ Å in mass-weighted distance, and give 1.19 eV to phonons, so the emission peaks at 0.83 eV. Of that relaxation, 0.33 eV is the correction for the cell's size, mostly for the ions' polarisation beyond it. The motion and its forces are only those within the cell. By the forces that set off that motion, the phonons' mean energy is 77 meV, and so the Huang–Rhys factor is 15. That makes the band 0.71 eV wide at half its height in the cold, and 0.75 eV at 300 K. The two states' parabolas cross 0.15 eV up, which is the classical barrier to capture without light. Any error in HSE06's gap passes into these energies. Stiff modes rule the phonons' mean energy, and far softer ones the atoms' motion, so that Huang–Rhys factor can't be trusted. The hole is taken from its band's edge, though by this method it first traps itself in this crystal, by 0.77 eV, which would lower the zero-phonon line by as much. In our tests in GaN, this method's emission peaks were 0.15 to 0.9 eV too low.", "H₂ is taken as no richer than at 1000 K and 1 bar, and all else is at 0 K. Steam and hydrogen's other gaseous compounds are counted only as solids at 0 K, so in a crystal that hydrogen reduces easily the true formation energy is higher. With the Fermi level less than 0.64 eV above the valence-band top its energy is below zero, so it would form until it had pushed the Fermi level back.", "The level (0/−1) lies inside r²SCAN's own conduction band, and would leave the gap if it moved with that edge to HSE06's. By this method, the last electron at a charge of −1 is bound hardly more deeply, if at all, than one that traps itself in the perfect crystal, which gains 0.67 eV with its self-interaction avoided. So it may belong or pass to the host, and that charge may not be stable. Only its likeliest places were calculated, so a lower one may have been missed. Only the nearest neighbours are listed, so longer bonds may be left out. In such a compound of Mo, HSE06's gap may be too wide as well as too narrow, and the levels' depths err with it. The edges' error also passes into the formation energies of charged states, and of those with a shallow or localised carrier.", "Another form of this crystal is 2 meV per atom lower, so this one may be unstable to a distortion that this supercell can't hold."], "on_the_method": {"known_error": "This sort of defect wasn't checked systematically, but donors' levels deeper than 0.1 eV were 0.4 eV from measured ones on average, and anion vacancies' 0.6 eV; formation energies were 0.5 eV off for Schottky and Frenkel pairs, nearly all in halides, and a like calculation of neutral oxygen vacancies was 0.8 eV off."}}, "run_times": {"this_property": ["Our DFT code, r²SCAN single point (28 atoms, 24 k-points): 8 s on 16 vCPUs (AMD EPYC).", "Our DFT code, HSE06 single point with band energies (28 atoms, 24 k-points, bands at 3 k-points): 5.3 min on 32 vCPUs (Intel Xeon).", "Our DFT code, r²SCAN single point with band energies (28 atoms, 48 k-points, bands at 4 k-points): 14 s on 16 vCPUs (AMD EPYC).", "Our DFT code, r²SCAN DFPT Γ-point phonons, permittivity and Born charges with their ground state (28 atoms, 36 k-points, 144-point k-mesh for the field's response in a reduced basis): 98 min on 16 vCPUs (AMD EPYC).", "pydefect, finite-size charge corrections, 14 runs: 1 to 3 s each on 4 vCPUs, summing to 29 s.", "Its runs, timed or not, include those on the perfect crystal, and any on an element, but not those behind its hull of competing phases."]}}